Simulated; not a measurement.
{"formula": "Pt12CuZn3", "space_group": "P4/mmm", "property": "relaxed structure and formation energy", "method": {"name": "r²SCAN", "program": "our DFT code", "known_error": "On alloys and other crystals with few anions or none in our tests, it missed measured formation enthalpies by 0.05 eV per atom and volumes by 1.5% on average. Its competing phases and elements may have used any of our builds. Put on one zero, their energies agreed within 0.13 meV per atom in nine of ten, but about one magnetic run in fifty ended in another state."}, "notes": ["A learned potential took the relaxation's first steps, and DFT finished it. No distortion of lower symmetry was looked for, except any that an order of spins or orbitals brings, so the crystal may be unstable against one.", "The values with spin–orbit coupling rest on a further run, with no atom moved. All the others leave it out. In our tests on six compounds, our DFT code and VASP differed by 0.01 eV per atom on average in the coupling's effect on the formation energy.", "The hull is built from a list of measured and predicted phases of these elements, in the same method. Most of those were relaxed by a learned potential and then loosely by DFT, which in a few left the potential's cell as it was.", "In our tests the cohesive energies of 22 transition metals missed by 0.4 eV per atom on average, and a compound carries its elements' errors in proportion.", "The states at the Fermi level are averaged over about 0.1 eV.", "A label such as Pt1 counts that element's sites, in the structure's order.", "The formation energy is relative to fcc Pt, fcc Cu and hcp Zn.", "Our list of phases has no other structure of this formula, so none was compared."], "values": {"formation_energy_eV_per_atom": -0.308, "energy_above_hull_meV_per_atom": 0, "cohesive_energy_eV_per_atom": 5.09, "band_gap_eV": 0.0, "states_at_fermi_level_per_eV_per_atom": 0.8, "unenhanced_sommerfeld_coefficient_mJ_per_K2_per_mol_of_atoms": 1.89, "density_g_per_cm3": 18.37, "volume_Å3_per_atom": 14.69, "magnetic_order": "none", "formation_energy_with_spin_orbit_eV_per_atom": -0.288, "band_gap_with_spin_orbit_eV": 0.0, "states_at_fermi_level_with_spin_orbit_per_eV_per_atom": 0.82, "dimensions_of_bonding": 3, "is_polar": false, "nearest_neighbours_Å": {"Pt–Cu": 2.73, "Pt–Pt": 2.73, "Pt–Zn": 2.75}, "neighbours": {"Pt1": "8 Pt at 2.73 Å and 4 Cu at 2.75 Å [cuboctahedron]", "Pt2, Pt3 and Pt5": "4 Zn at 2.75 Å and 8 Pt at 2.75 to 2.76 Å [cuboctahedron]", "Pt4": "8 Pt (2 at 2.73 and 6 at 2.75 Å), 2 Cu at 2.73 Å and 2 Zn at 2.76 Å [cuboctahedron]", "Cu": "12 Pt (8 at 2.73 and 4 at 2.75 Å) [cuboctahedron]", "Zn1 and Zn2": "12 Pt at 2.75 to 2.76 Å [cuboctahedron]"}, "shortest_distances_of_other_pairs_Å": {"Cu–Zn": 3.87, "Zn–Zn": 3.89, "Cu–Cu": 3.89}, "lowest_mixture_of_other_formulas": [{"formula": "Pt15CuZn4", "space_group": "P4/mmm", "share_of_atoms": 0.938, "formation_energy_eV_per_atom": -0.32, "structure_is_from": "Alexandria"}, {"formula": "Pt3Cu", "space_group": "Cmmm", "share_of_atoms": 0.062, "formation_energy_eV_per_atom": -0.141, "structure_is_from": "Alexandria"}], "energy_above_that_mixture_meV_per_atom": 0}, "structure": {"cell": {"a": 3.892, "c": 15.524}, "sites": [["Pt", "1a", 0, 0, 0], ["Pt", "1b", 0, 0, 0.5], ["Pt", "2g", 0, 0, 0.2488], ["Pt", "4i", 0, 0.5, 0.1237], ["Pt", "4i", 0, 0.5, 0.3745], ["Cu", "1c", 0.5, 0.5, 0], ["Zn", "1d", 0.5, 0.5, 0.5], ["Zn", "2h", 0.5, 0.5, 0.2494]], "relaxed_in": "r²SCAN", "before_relaxation": {"source": "a calculated one from the Alexandria database", "space_group": "P4/mmm", "cell": {"a": 3.93, "c": 15.679}, "sites": [["Pt", "1a", 0, 0, 0], ["Pt", "1b", 0, 0, 0.5], ["Pt", "2g", 0, 0, 0.2487], ["Pt", "4i", 0, 0.5, 0.1236], ["Pt", "4i", 0, 0.5, 0.3744], ["Cu", "1c", 0.5, 0.5, 0], ["Zn", "1d", 0.5, 0.5, 0.5], ["Zn", "2h", 0.5, 0.5, 0.2492]]}}, "notes_on_the_results": {"notes": ["The relaxed crystal is itself among the listed phases, one from Alexandria.", "No lower state came from starting with parallel or opposed spins."]}, "run_times": {"relaxation_and_ground_state": ["The learned potential PET-MAD, first guess at the structure, which DFT may not use (16 atoms): 11 s on 4 vCPUs (Intel Xeon).", "Our DFT code, r²SCAN single point, 2 runs (16 atoms): 17 s (243 k-points, light settings) and 20 s (36 k-points, spin-polarised) on 4 vCPUs (Intel Xeon).", "Our DFT code, r²SCAN single point, 12 runs (16 atoms): from 7 s to 20 s (both of those: 243 k-points, spin-polarised, light settings) on 16 vCPUs, summing to 2.6 min.", "Our DFT code, r²SCAN relaxation (16 atoms, 196 k-points, 4 steps): 8 s on 16 vCPUs (AMD EPYC).", "Our DFT code, r²SCAN single point with band energies (16 atoms, 196 k-points, bands at 111 k-points): 10 s on 16 vCPUs (AMD EPYC).", "Our DFT code, r²SCAN single point with density of states (16 atoms, 98 k-points, 784-point k-mesh for the density of states): 6 s on 16 vCPUs (AMD EPYC).", "Our DFT code, r²SCAN+SOC single point with density of states (16 atoms, 98 k-points, 784-point k-mesh for the density of states): 28 s on 16 vCPUs (AMD EPYC).", "Together these used 59 vCPU-minutes."]}}